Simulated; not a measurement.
{"formula": "Fe2Mo3O8", "space_group": "P6_3mc", "property": "relaxed structure and ground state", "method": {"name": "r²SCAN0", "program": "dft", "in_general": "The crystal is relaxed with density functional theory in a plane-wave PAW code, using r²SCAN0, a hybrid of r²SCAN with a quarter of exact exchange, with spin. DFT starts from a learned potential's guess (PET-MAD or PET-OMat) where that lies near the starting structure, and from the starting structure too where the guess goes far. A few collinear magnetic orders are tried wherever a moment survives, and the relaxation keeps the starting symmetry unless such an order lowers it. All this is at 0 K, for perfectly ordered crystals, without zero-point energy, spin–orbit coupling, a Hubbard U or long-range dispersion forces. Here r²SCAN relaxes each crystal first and searches its magnetic orders. r²SCAN0 then relaxes it again on a coarser k-mesh, and its energy is corrected to the usual mesh by the change that r²SCAN shows between the two. In HSE06, where we tested it, that leaves an error of about 2 meV per atom in an insulator, and up to 20 in a metal. Where both functionals give a crystal no moments and a gap of over 0.15 eV, and r²SCAN shows that the coarser mesh displaces its structure, that is corrected in the same way."}, "caution": "Some of these results are doubtful; see the notes after them.", "values": {"volume_Å3_per_atom": 11.01, "density_g_per_cm3": 6.12, "formation_energy_eV_per_atom": -2.032, "band_gap_eV": 2.95, "least_direct_gap_eV": 2.98, "magnetic_order": "antiferromagnetic", "net_spin_moment_μB_per_formula_unit": 0.0, "largest_atomic_spin_moment_μB": 3.49}, "structure": {"cell": {"a": 5.724, "c": 10.095}, "sites": [["Fe", "2b", "1/3", "2/3", 0], ["Fe", "2b", "1/3", "2/3", 0.4421], ["Mo", "6c", 0.1448, 0.8552, 0.7039], ["O", "2a", 0, 0, 0.0648], ["O", "2b", "1/3", "2/3", 0.8061], ["O", "6c", 0.1661, 0.8339, 0.3181], ["O", "6c", 0.4882, 0.5118, 0.5926]], "relaxed_in": "r²SCAN0", "starting_structure": "a measured one from the Crystallography Open Database", "before_relaxation": {"space_group": "P6_3mc", "cell": {"a": 5.781, "c": 10.06}, "sites": [["Fe", "2b", "1/3", "2/3", 0], ["Fe", "2b", "1/3", "2/3", 0.4384], ["Mo", "6c", 0.146, 0.854, 0.7004], ["O", "2a", 0, 0, 0.0581], ["O", "2b", "1/3", "2/3", 0.8018], ["O", "6c", 0.1665, 0.8335, 0.3152], ["O", "6c", 0.4872, 0.5128, 0.5859]]}}, "measured": ["Measured at an unlisted temperature: a = 5.781 Å and c = 10.060 Å (Kanazawa and Sasaki, Acta Crystallographica C, 1986; COD 9007714). The relaxed volume is 1.6% smaller. In the measured cell, the relaxed fractional coordinates put every atom within 0.05 Å of its measured place."], "notes_on_the_results": {"notes": ["Relaxed Fe₂Mo₃O₈: space group P6_3mc, 26 atoms in the primitive cell, 11.01 Å³ per atom, 6.12 g/cm³", "Neighbours: Fe1 has 4 O (1 at 1.96 and 3 at 2.00 Å) [FeO₄ tetrahedron, angles 100 to 118°]. Fe2 has 6 O (3 at 2.08 and 3 at 2.16 Å) [FeO₆ octahedron, angles 76 to 98°]. Mo has 6 O at 1.93 to 2.14 Å and 2 Mo at 2.49 Å [MoO₆ octahedron, uneven bonds, angles 78 to 101°]. O1 has 3 Mo at 2.01 Å. O2 has 1 Fe at 1.96 Å and 3 Mo at 2.14 Å. O3 has 2 Mo at 1.93 Å and 1 Fe at 2.08 Å. O4 has 2 Fe at 2.00 and 2.16 Å and 2 Mo at 2.06 Å. The shortest Fe–Mo distance is 3.24 Å and Fe–Fe 3.36 Å.", "DFT ends in this structure both from the starting structure and from a learned potential's guess. Those two relaxations were in r²SCAN, from whose result r²SCAN0 went on.", "Formation energy: −2.032 eV per atom, from ferromagnetic bcc Fe (space group Im-3m), bcc Mo (space group Im-3m) and O₂ molecules.", "Magnetism: antiferromagnetic, with no net moment. Spins are opposed in all of the Fe1–Fe2 pairs at 3.36 Å and in none at 4.46 Å. The spins form alternating (100) layers, 1.6 to 3.3 Å apart. The moments within atomic spheres, whose radii are about 0.4 of each atom's shortest bond and so grow with it, are Fe1 ±3.35, Fe2 ±3.49, O2 ±0.04 μB. r²SCAN searched the magnetic orders from 21 collinear starts, and its best with opposed spins was then relaxed in r²SCAN0, as were parallel spins. In r²SCAN0 it lies 6.4 meV per Fe below them.", "This order shifts atoms by up to 0.05 Å, which is averaged out in the structure above. Before that averaging, Fe2 has 6 O at 2.06 to 2.18 Å; Fe1 has 4 O (1 at 1.96, 2 at 1.99 and 1 at 2.03 Å).", "r²SCAN had relaxed the crystal to 11.01 Å³ per atom.", "The first relaxation, in r²SCAN, ended with no gap, so r²SCAN0 was also started from the starting structure. That start ended within 4 meV per atom of the first, which is too near to rank them on these k-meshes. The first one's result is given.", "Band gap (r²SCAN0): 2.95 eV, indirect, from a point near k = (0.25, 0, 0.25) to L. The least direct gap is 2.98 eV, at a point near k = (0.25, 0, 0.25). On this structure r²SCAN's gap is 0.33 eV, from a point near k = (0.38, 0, 0.42) to L, and its least direct gap is 0.36 eV. Here k is in the reciprocal axes of the conventional cell."]}, "run_times": {"this_calculation": ["r²SCAN single point, 22 runs (26 atoms, spin-polarised): from 43 s to 5.4 min (both of those: 75 k-points, light settings) on 4 vCPUs, summing to 33 min.", "r²SCAN single point, 6 runs (spin-polarised): from 70 s (26 atoms, 384 k-points) to 7.8 min (26 atoms, 405 k-points) on 16 vCPUs, summing to 17 min.", "r²SCAN relaxation, 4 runs (26 atoms, spin-polarised): from 1.7 min (196 k-points, 5 steps) to 7.7 min (144 k-points, 9 steps) on 16 vCPUs (AMD EPYC), summing to 16 min.", "r²SCAN relaxation, with its SCF unconverged (26 atoms, 75 k-points, spin-polarised, 1 step): 2.0 min on 16 vCPUs (AMD EPYC).", "r²SCAN single point, 10 runs (26 atoms, light settings): from 13 s (75 k-points) to 61 s (48 k-points, spin-polarised) on 4 vCPUs, summing to 5.5 min.", "r²SCAN single point, 45 runs (spin-polarised): from 10 s (26 atoms, 108 k-points, light settings) to 3.3 min (52 atoms, 160 k-points) on 16 vCPUs, summing to 49 min.", "r²SCAN relaxation, 20 runs (spin-polarised): from 32 s (52 atoms, 45 k-points, 2 steps) to 5.3 min (52 atoms, 45 k-points, 12 steps) on 16 vCPUs, summing to 34 min.", "r²SCAN+U single point (26 atoms, 48 k-points, spin-polarised): 5.5 min on 4 vCPUs (AMD EPYC).", "r²SCAN+U single point, 4 runs (26 atoms, 48 k-points, spin-polarised): 3.6 to 7.5 min each on 16 vCPUs (AMD EPYC), summing to 22 min.", "r²SCAN+U search for the lowest filling of the orbitals, 2 runs (26 atoms, 18 k-points, spin-polarised, light settings): 81 s to 17 min each on 4 vCPUs (AMD EPYC).", "r²SCAN+U single point, 10 runs (26 atoms): from 11 s (32 k-points, light settings) to 74 s (48 k-points, spin-polarised) on 4 vCPUs (AMD EPYC), summing to 7.8 min.", "r²SCAN+U single point, 8 runs (spin-polarised): from 12 s (26 atoms, 32 k-points, light settings) to 3.0 min (26 atoms, 196 k-points) on 16 vCPUs, summing to 9.3 min.", "r²SCAN+U single point, with its SCF unconverged, 2 runs (26 atoms, 48 k-points, spin-polarised): 6.8 to 11 min each on 4 vCPUs.", "r²SCAN0 single point, 3 runs (spin-polarised): from 2.4 min (52 atoms, 12 k-points) to 4.0 min (26 atoms, 75 k-points) on 32 vCPUs, summing to 8.9 min.", "r²SCAN0 single point (26 atoms, 32 k-points, spin-polarised): 4.0 min on 16 vCPUs (Intel Xeon).", "PBEsol+U single point, 9 runs (spin-polarised): from 12 s (26 atoms, 12 k-points) to 74 s (26 atoms, 18 k-points) on 4 vCPUs (AMD EPYC), summing to 4.6 min.", "PBEsol+U search for the lowest filling of the orbitals, 3 runs (26 atoms, spin-polarised, light settings): from 2.2 min (12 k-points) to 10 min (18 k-points) on 4 vCPUs (AMD EPYC), summing to 19 min.", "PBEsol+U search for the lowest filling of the orbitals (52 atoms, 4 k-points, spin-polarised, light settings): 19 min on 16 vCPUs (Intel Xeon).", "r²SCAN0 single point, with its SCF unconverged, 3 runs (spin-polarised): from 2.8 min (26 atoms, 75 k-points) to 3.9 min (52 atoms, 12 k-points) on 32 vCPUs (AMD EPYC), summing to 9.7 min.", "r²SCAN0 single point, 5 runs (spin-polarised): from 5.8 min (26 atoms, 48 k-points) to 1.8 h (52 atoms, 12 k-points) on 32 vCPUs, summing to 3.0 h.", "r²SCAN0 relaxation, 3 runs (spin-polarised): from 5.1 min (52 atoms, 12 k-points, 8 steps) to 18 min (26 atoms, 75 k-points, 8 steps) on 32 vCPUs, summing to 34 min.", "PBEsol+U single point (26 atoms, 18 k-points, spin-polarised): 32 s on 4 vCPUs (AMD EPYC).", "r²SCAN0 relaxation, with its SCF unconverged (26 atoms, 48 k-points, spin-polarised): 3.0 min on 32 vCPUs (Intel Xeon).", "r²SCAN0 relaxation, unfinished (26 atoms, 48 k-points, spin-polarised): 10 h on 32 vCPUs (Intel Xeon).", "r²SCAN single point with band energies, 2 runs (26 atoms, 320 k-points, spin-polarised): 4.9 min (bands at 27 k-points) and 5.6 min (bands at 113 k-points) on 16 vCPUs (Intel Xeon).", "r²SCAN0 single point with band energies (26 atoms, 32 k-points, bands at 2 k-points, spin-polarised): 4.5 min on 16 vCPUs (Intel Xeon).", "Together these used 503 vCPU-hours."]}}